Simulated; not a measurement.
{"formula": "YAu", "space_group": "Pm-3m", "property": "surface energy and work function", "of": {"face": "(1 0 0)", "terminations": ["Y, with Au at 1.79 Å beneath it as cut", "Au, with Y at 1.79 Å beneath it as cut"]}, "method": {"name": "r²SCAN on a slab", "program": "dft", "known_error": "In our r²SCAN tests, work functions were 0.2 eV too low on average and up to 0.7 (37 faces of 16 crystals), and five elements' mean surface energies within 21% of measurement; compounds' are untested."}, "notes": ["The surface stress is rough: in our test on one face of a metal, it went from 0.8 to 1.9 N/m with the mesh and the thickness.", "The cut breaks 31.1 Y–Au (3.10 Å), 7.8 Au–Au (3.59 Å) and 7.8 Y–Y (3.59 Å) bonds per nm², for the two new faces together.", "The slab's two sides differ, so its energy and stress are their means, and any pair of numbers is in the order of the terminations.", "The slab is bare and stoichiometric. A learned potential (PET-OMat) chose its cut and starting positions, from which r²SCAN relaxed it, with its middle held. A reconstruction may have been missed, and no other thickness was tried.", "The values leave out spin–orbit coupling.", "The remaining notes are on the crystal's structure and ground state.", "A real form can lie above another if it is made at high pressure or temperature. DFT can also misrank two forms, as r²SCAN puts rutile above anatase, and hcp Co above bcc."], "structure": {"cell": {"a": 3.585}, "sites": [["Y", "1a", 0, 0, 0], ["Au", "1b", 0.5, 0.5, 0.5]], "relaxed_in": "r²SCAN", "starting_structure": "a measured one from the Crystallography Open Database", "slab": {"atoms": 8, "thickness_A": 14.3, "surface_cell": {"a": 3.59, "b": 3.59, "gamma": 90.0}}}, "values": {"mean_surface_energy_J_per_m2": 1.4, "work_function_eV": [3.42, 4.38], "mean_tensile_surface_stress_averaged_over_directions_N_per_m": 0.4, "outer_atoms_move_out_from_slab_middle_A": [{"Y": -0.1}, {"Au": -0.17}]}, "ground_state": {"method": "r²SCAN", "program": "dft", "energy_above_hull_meV_per_atom": 41, "magnetic_order": "none"}, "notes_on_the_results": {"notes": ["Another cut of this face gives 1.25 J/m².", "The remaining notes are on the crystal's structure and ground state.", "The crystal lies 41 meV per atom above another structure of this formula, one from the Materials Project in space group Cmcm."]}, "run_times": {"this_property": ["The learned potential PET-OMat, first guess at the structure, which DFT may not use (2 atoms): 7 s on 4 vCPUs (AMD EPYC).", "The learned potential PET-OMat, screening and relaxations of candidate slabs, 3 runs (at most 112 atoms): from 21 s (1 face) to 34 s (7 faces) on 16 vCPUs (AMD EPYC), summing to 83 s.", "r²SCAN relaxation in a fixed cell, 3 runs (cell with vacuum): from 18 s (12 atoms, 88 k-points, 4 steps) to 24 s (16 atoms, 64 k-points, 5 steps) on 16 vCPUs, summing to 61 s.", "r²SCAN relaxation in a fixed cell (8 atoms, 121 k-points, cell with vacuum, 4 steps): 26 s on 4 vCPUs (Intel Xeon).", "r²SCAN relaxation in a fixed cell (32 atoms, 40 k-points, cell with vacuum, 5 steps): 5 s on one H100 GPU.", "r²SCAN single point, 7 runs: from 11 s (2 atoms, 4,864 k-points) to 96 s (4 atoms, 2,464 k-points) on 4 vCPUs (Intel Xeon), summing to 5.2 min.", "r²SCAN single point, 3 runs (cell with vacuum): from 14 s (16 atoms, 121 k-points) to 34 s (32 atoms, 77 k-points) on 16 vCPUs, summing to 66 s.", "Together these used 79 vCPU-minutes and 5 s of an H100.", "These runs were for 5 cuts of its faces together."]}}